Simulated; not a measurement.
{"formula": "DyOs2Si2", "space_group": "I4/mmm", "property": "vacancy", "of": {"defect": "Dy vacancy", "charge": 0}, "method": {"name": "r²SCAN supercell, relaxed in a fixed cell", "program": "our DFT code", "known_error": "In 25 pure metals the vacancy's energy was 0.3 eV from the measured one on average and up to 1.1 eV off; no alloy or metallic compound was checked, and of magnetic compounds only two oxides, whose O vacancies were 0.3 and 0.9 eV too high."}, "notes": ["It is in a supercell of 50 atoms that repeats every 9.3 Å.", "The 4f electrons of Dy are held in the core, so their moments are left out, and their number can't change beside a vacancy.", "In the compound the chemical potential of Dy is at most its element's, and wherever it is lower, the vacancy costs less by as much.", "The values leave out spin–orbit coupling.", "The remaining notes are on the crystal's structure and ground state.", "Dy is calculated as trivalent, with its 4f electrons held in the core, so their moment and levels are left out. Its PAW file is pslibrary's, regenerated with an added f projector that was set by agreement with VASP.", "The ground state's values with spin–orbit coupling are our DFT code's without it, plus the changes that VASP finds in r²SCAN, since our DFT code can't add it with our PAW files that hold 4f electrons in the core."], "values": {"formation_energy_with_its_atom_put_in_its_element_eV": 5.2, "the_same_with_no_atom_moved_eV": 5.27, "element_as": "hcp Dy (space group P6_3/mmc; taken without spin, though weak 5d moments would lower that metal by about 20 meV per atom in r²SCAN with 4f frozen)", "change_of_net_moment_without_4f_moments_muB": 0.0}, "structure": {"cell": {"a": 4.157, "c": 9.605}, "sites": [["Dy", "2a", 0, 0, 0], ["Os", "4d", 0, 0.5, 0.25], ["Si", "4e", 0, 0, 0.3711]], "relaxed_in": "r²SCAN", "starting_structure": "a calculated one from the Materials Project"}, "ground_state": {"method": "r²SCAN", "program": "our DFT code", "energy_above_hull_meV_per_atom": 0, "magnetic_order_without_4f_moments": "none"}, "notes_on_the_results": {"notes": ["Relaxing moves the nearest atoms: 8 Os by 0.01 Å inwards; 10 Si by 0.01 Å inwards on average.", "A learned potential (PET-OMat) gave DFT its first guess, and found no other low minimum by pushing the atoms around this vacancy."]}, "run_times": {"this_property": ["The learned potential PET-OMat, relaxations of a supercell with a vacancy (49 atoms, 1 defect position): 35 s on 16 vCPUs (AMD EPYC).", "Our DFT code, r²SCAN relaxation in a fixed cell, 2 runs (3×3×3 k-mesh): 38 s (49 atoms, 5 steps) and 44 s (50 atoms, 4 steps) on 16 vCPUs (Intel Xeon).", "Our DFT code, r²SCAN single point, 5 runs: from 34 s (5 atoms, 2,000 k-points) to 3.3 min (49 atoms, 200 k-points) on 16 vCPUs (Intel Xeon), summing to 6.5 min.", "Our DFT code, r²SCAN single point (5 atoms, 270 k-points): 14 s on 4 vCPUs (Intel Xeon).", "Together these used 2.3 vCPU-hours.", "Its runs, timed or not, include those on the perfect crystal, but not any shared ones behind its element's energy."]}}